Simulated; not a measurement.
{"material": "LiMgPdSb", "space_group": "F-43m (216)", "method": "Plane-wave PAW DFT in our DFT code, on a perfect, fully ordered crystal, which may really be disordered, or stable only at another pressure or temperature. The main method, r²SCAN, relaxed it at 0 K within its space group, and searched its primitive cell for a lower electronic or magnetic state. Its Fermi surface is in r²SCAN, PBEsol, LAK (the meta-GGA of Lebeda, Aschebrock and Kümmel), HSE06 and r²SCAN with spin–orbit coupling, all from that structure and any moments, with no further search. Spin–orbit coupling is left out unless it's named. The interpolated bands were cut into sheets at a row of energies, for a thermal mean at 295 K, and Chambers's formula was summed over the electrons' semiclassical orbits on them, without magnetic breakdown. Except in any section on phonons, the scattering isn't calculated. Every state is assumed to have either the same mean free path λ or the same relaxation time, whose size then cancels from the weak-field Hall coefficient.", "definitions": "The Hall tensor R is that of E = (R B) × J, and is negative for electrons. Its mean is a third of its trace. The Hall density is 1/|eR|, from that mean, and counts the carriers only for a single round pocket. ρλ is the resistivity times an equal path, and its mean is that of the mean conductivity. The Hall mobility is the size of the mean R over the mean resistivity, so in an anisotropic metal it mixes directions. It's left out where the anisotropy is extreme, or puts it above the mobility for every choice of axes. The ballistic conductance is per area of the named plane. x lies along a, y in the plane of a and b, and z at right angles to both.", "tests": "Our tests, as shares of a Hall tensor's largest component (or of 0.5e-10 m³/C, if that is more), for assumed scattering: in the main method, finer meshes and sheets moved about 4,000 metals' tensors at 0 K by a median 0.3%, about one in 100 by over 10%, and the worst by 56%. Our own sum over the triangles stands in for the orbits where the usual sheets failed, where ρλ differs over tenfold between directions, or where the tensors at 0 and 295 K lie very far apart. In PBEsol, VASP with BoltzTraP2 repeated 131 cells of up to 8 atoms within a median 2.5% for equal paths and 5% for equal times, though a tenth were over about 20% off, and the worst 73%. The finer settings moved the mean transverse magnetoresistance at 100 T nm by a median 0.3% of itself and up to 20%, where it's over 0.001%. HSE06's k-mesh is twice as coarse as the others', and neither it nor the phonons' meshes were tested.", "lab_check": "Our Hall coefficients missed their lab check, which was fixed beforehand for equal paths. In 15 nonmagnetic compounds at room temperature, two of them silicides and none an aluminide, the main method's differed from the measured ones by a median 59%, with one sign wrong, and 5 of 14 elements' signs were wrong too. For equal times the compounds' differed by 57%, with no sign wrong. With the phonons' own scattering they differed by 39%, with no sign wrong, in the 14 that gave a value. Most of the measurements are of films or were read off figures, and three doubtful ones were left out. Other studies of three of our worst misses, which we looked for only afterwards, differ from those used by up to tenfold and lie nearer to ours, so these figures may overstate our errors up to twofold.", "doubts": ["Some of these results are doubtful; see the notes after them."], "with_the_phonons'_scattering": {"method": "The linearised Boltzmann equation was solved at 295 K, at each functional's own 0 K lattice and without spin–orbit coupling, with harmonic phonons and their couplings from density-functional perturbation theory. It leaves out thermal expansion, anharmonicity, defects and all other scattering. The mean free path is ρλ over the resistivity, averaged over three axes.", "by_method": {"PBEsol": {"Hall_coefficient_1e-10_m3_C": 19.0, "resistivity_uohm_cm": 46.3, "mean_free_path_nm": 9.22, "Hall_mobility_cm2_V_s": 41.0, "cell_lengths_A": [6.471, 6.471, 6.471]}}, "no_result": {"r²SCAN": "Its harmonic phonons have imaginary modes, of up to 1.3i meV, beside which the scattering has no converged value.", "RPBE": "Its harmonic phonons have imaginary modes, of up to 2.6i meV, beside which the scattering has no converged value."}, "the_resistivity's_lab_check": "This method missed its lab check. At room temperature the main method differed from the measured phonon-limited resistivities of 10 compounds by a factor of 1.6 on average (7 too low). Studies of one compound can differ by 70%. It differed from 16 less certain values, most of which include defects' resistance, by a factor of 1.9 on average (15 too low)."}, "Hall_coefficient_at_295_K_for_assumed_scattering_1e-10_m3_C": {"r²SCAN": {"equal_mean_free_paths": 7.77, "equal_relaxation_times": 35.4}, "PBEsol": {"equal_mean_free_paths": 1.55, "equal_relaxation_times": 11.6}, "LAK": {"equal_mean_free_paths": 6.35, "equal_relaxation_times": 32.8}, "HSE06": {"equal_mean_free_paths": 6.79, "equal_relaxation_times": 36.3}, "r²SCAN with spin–orbit coupling": {"equal_mean_free_paths": 0.17, "equal_relaxation_times": 15.5}}, "its_mean_for_equal_paths": {"sign": "All 5 methods with a value have it positive, though they share that assumption.", "range_across_methods_1e-10_m3_C": 7.6, "as_percent_of_their_mean_size": 170.0}, "from_that_mean": {"r²SCAN": {"sign": "as of holes", "Hall_density_1e22_per_cm3": 0.804, "Hall_density_per_atom": 0.138, "Hall_mobility_for_each_nm_of_path_cm2_V_s": 1.24}, "PBEsol": {"sign": "as of holes", "Hall_density_1e22_per_cm3": 4.03, "Hall_density_per_atom": 0.692, "Hall_mobility_for_each_nm_of_path_cm2_V_s": 0.371}, "LAK": {"sign": "as of holes", "Hall_density_1e22_per_cm3": 0.983, "Hall_density_per_atom": 0.169, "Hall_mobility_for_each_nm_of_path_cm2_V_s": 1.11}, "HSE06": {"sign": "as of holes", "Hall_density_1e22_per_cm3": 0.919, "Hall_density_per_atom": 0.158, "Hall_mobility_for_each_nm_of_path_cm2_V_s": 1.03}, "r²SCAN with spin–orbit coupling": {"sign": "as of holes", "Hall_density_1e22_per_cm3": 36.8, "Hall_density_per_atom": 6.32, "Hall_mobility_for_each_nm_of_path_cm2_V_s": 0.024}}, "by_band_in_r²SCAN_for_equal_paths": {"about": "The bands near the Fermi level, upwards in energy, but for those with next to no part. Two that a screw axis sticks together on a face of the zone count as one.", "bands": [{"percent_of_the_conductivity": 10.6, "part_of_the_mean_Hall_coefficient_1e-10_m3_C": 9.31}, {"percent_of_the_conductivity": 47.4, "part_of_the_mean_Hall_coefficient_1e-10_m3_C": 25.0}, {"percent_of_the_conductivity": 42.0, "part_of_the_mean_Hall_coefficient_1e-10_m3_C": -26.5}]}, "magnetoresistance": {"about": "The rise of the resistivity in a field, in % and to no finer than 0.001, for equal paths. It depends only on the field times the path. A mean is over fields and currents along x, y and z. These values have no lab check.", "transverse_mean": {"r²SCAN": {"100 T nm": 3.6, "1000 T nm": 120.0}, "PBEsol": {"100 T nm": 2.8, "1000 T nm": 91.0}, "LAK": {"100 T nm": 3.2, "1000 T nm": 110.0}, "HSE06": {"100 T nm": 3.4, "1000 T nm": 120.0}, "r²SCAN with spin–orbit coupling": {"100 T nm": 2.9, "1000 T nm": 110.0}}, "longitudinal_mean": {"r²SCAN": {"100 T nm": 3.2, "1000 T nm": 37.0}, "PBEsol": {"100 T nm": 2.2, "1000 T nm": 30.0}, "LAK": {"100 T nm": 2.7, "1000 T nm": 33.0}, "HSE06": {"100 T nm": 2.7, "1000 T nm": 33.0}, "r²SCAN with spin–orbit coupling": {"100 T nm": 1.7, "1000 T nm": 25.0}}}, "Fermi_surface": {"r²SCAN": {"rho_lambda_1e-16_ohm_m2": 62.6, "mean_speed_1e5_m_s": 6.32, "ballistic_conductance_1e15_S_m2": {"(001)": 0.12, "(110)": 0.119, "(111)": 0.12}}, "PBEsol": {"rho_lambda_1e-16_ohm_m2": 41.8, "mean_speed_1e5_m_s": 6.45, "ballistic_conductance_1e15_S_m2": {"(001)": 0.178, "(110)": 0.179, "(111)": 0.18}}, "LAK": {"rho_lambda_1e-16_ohm_m2": 57.2, "mean_speed_1e5_m_s": 6.56, "ballistic_conductance_1e15_S_m2": {"(001)": 0.131, "(110)": 0.131, "(111)": 0.131}}, "HSE06": {"rho_lambda_1e-16_ohm_m2": 65.8, "mean_speed_1e5_m_s": 6.68, "ballistic_conductance_1e15_S_m2": {"(001)": 0.113, "(110)": 0.114, "(111)": 0.114}}, "r²SCAN with spin–orbit coupling": {"rho_lambda_1e-16_ohm_m2": 70.9, "mean_speed_1e5_m_s": 5.54, "ballistic_conductance_1e15_S_m2": {"(001)": 0.103, "(110)": 0.106, "(111)": 0.107}}}, "at_0_K": {"Hall_coefficient_1e-10_m3_C": {"r²SCAN": {"equal_mean_free_paths": 7.64, "equal_relaxation_times": 36.7}, "PBEsol": {"equal_mean_free_paths": 1.71, "equal_relaxation_times": 11.9}, "LAK": {"equal_mean_free_paths": 6.08, "equal_relaxation_times": 33.4}, "HSE06": {"equal_mean_free_paths": 6.44, "equal_relaxation_times": 36.9}, "r²SCAN with spin–orbit coupling": {"equal_mean_free_paths": -0.414, "equal_relaxation_times": 15.8}}, "largest_change_of_a_component_with_finer_meshes_and_sheets_in_r²SCAN": {"equal_mean_free_paths": {"1e-10_m3_C": 0.011, "percent_of_the_largest_component": 0.1}, "equal_relaxation_times": {"1e-10_m3_C": 0.029, "percent_of_the_largest_component": 0.1}}}, "copper_calculated_likewise": {"Hall_coefficient_at_295_K_1e-10_m3_C": {"with_the_phonons'_scattering": {"r²SCAN": -0.399, "PBEsol": -0.389, "RPBE": -0.477}, "equal_mean_free_paths": {"r²SCAN": -0.357, "PBEsol": -0.358, "LAK": -0.35, "HSE06": -0.375}, "equal_relaxation_times": {"r²SCAN": -0.452, "PBEsol": -0.453, "LAK": -0.444, "HSE06": -0.472}}, "transverse_magnetoresistance_at_100_T_nm_percent": {"r²SCAN": 0.027, "PBEsol": 0.027, "LAK": 0.027, "HSE06": 0.028}}, "structure_in_r²SCAN": {"conventional_cell": {"lengths_A": [6.5031, 6.5031, 6.5031], "angles_deg": [90.0, 90.0, 90.0]}, "primitive_vectors_A": [[0.0, 3.2516, 3.2516], [3.2516, 0.0, 3.2516], [3.2516, 3.2516, 0.0]], "fractional_sites": [["Li", 0.0, 0.0, 0.0], ["Mg", 0.25, 0.25, 0.25], ["Pd", 0.5, 0.5, 0.5], ["Sb", 0.75, 0.75, 0.75]]}, "notes_on_the_results": {"doubts": ["Its lattice has imaginary harmonic phonons at 295 K in r²SCAN and RPBE, of up to 2.6i meV. Whether the real crystal keeps this structure wasn't calculated. In r²SCAN the program warned that its phonons hadn't converged with their meshes.", "In r²SCAN its bands' parts of the mean Hall coefficient for equal paths nearly cancel, so unequal scattering could change even its sign."]}, "run_times": ["r²SCAN relaxation of the crystal, with a search for lower electronic states, in our DFT code (4 atoms): 62 s on 32 vCPUs (Intel Xeon).", "r²SCAN Fermi sheets at 295 K, with their orbits in a magnetic field, in our DFT code (4 atoms): 93 s on 16 vCPUs (Intel Xeon).", "r²SCAN Fermi sheets at 0 K, with their orbits in a magnetic field, in our DFT code, 2 runs (4 atoms): 17 to 20 s each on 16 vCPUs (AMD EPYC, AMD EPYC 9755).", "PBEsol Fermi sheets at 295 K, with their orbits in a magnetic field, in our DFT code (4 atoms): 85 s on 16 vCPUs (AMD EPYC).", "PBEsol Fermi sheets at 0 K, with their orbits in a magnetic field, in our DFT code (4 atoms): 32 s on 16 vCPUs (Intel Xeon).", "LAK Fermi sheets at 295 K, with their orbits in a magnetic field, in our DFT code (4 atoms): 64 s on 16 vCPUs (AMD EPYC).", "LAK Fermi sheets at 0 K, with their orbits in a magnetic field, in our DFT code (4 atoms): 24 s on 16 vCPUs (AMD EPYC 9755).", "HSE06 Fermi sheets at 295 K, with their orbits in a magnetic field, in our DFT code (4 atoms): 60 s on 16 vCPUs (Intel Xeon).", "HSE06 Fermi sheets at 0 K, with their orbits in a magnetic field, in our DFT code (4 atoms): 26 s on 16 vCPUs (Intel Xeon).", "r²SCAN with spin–orbit coupling Fermi sheets at 295 K, with their orbits in a magnetic field, in our DFT code (4 atoms): 96 s on 16 vCPUs (Intel Xeon).", "r²SCAN with spin–orbit coupling Fermi sheets at 0 K, with their orbits in a magnetic field, in our DFT code (4 atoms): 12 s on 16 vCPUs (AMD EPYC).", "r²SCAN phonons and their Hall coefficient, in our DFT code (4 atoms): 1,858 s on 32 vCPUs (Intel Xeon).", "PBEsol relaxation of the crystal, with a search for lower electronic states, in our DFT code (4 atoms): 28 s on 32 vCPUs (Intel Xeon).", "PBEsol phonons and their Hall coefficient, in our DFT code (4 atoms): 310 s on 32 vCPUs (AMD EPYC).", "RPBE relaxation of the crystal, with a search for lower electronic states, in our DFT code (4 atoms): 27 s on 32 vCPUs (Intel Xeon).", "RPBE phonons and their Hall coefficient, in our DFT code (4 atoms): 1,158 s on 32 vCPUs (Intel Xeon)."]}